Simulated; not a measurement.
{"guest": "Sc", "face": "Mo(100)", "about": "Sc in place of Mo, from the face inwards. That bears on whether it gathers at the face of a growing film of Mo, or is buried in it.", "method": "Plane-wave PAW DFT in VASP 6.6.1, with its usual datasets at 450 eV. rev-vdW-DF2 made the structures, from the proposals of the learned potential PET-MAD. RPBE, BEEF-vdW and r²SCAN+rVV10 are single points on those, with all lengths scaled to each one's own lattice. The face is an ideal one, in a small cell with no other defect, and energies are electronic unless they say otherwise. The slab is Mo56, 9.3 Å thick with its lowest 16 atoms held, in a cell of 0.79 nm² by 22.9 Å. Its k-mesh is 3×3 for structures and 4×4 shifted for energies, which are extrapolated from a Gaussian smearing of 0.2 eV, and have a dipole correction. The slab's runs have no spin, and each state was tested for a magnet from one start in rev-vdW-DF2. Against rev-vdW-DF2's, lengths are +0.9% in RPBE, +0.6% in BEEF-vdW, +0.0% in r²SCAN+rVV10. The guest is counted from solid Sc, and the atom that it replaces from solid Mo.", "search": "One Mo atom was replaced in each of 4 of its planes. At each site, PET-MAD relaxed 32 starts up to 1.5 Å off the site, and DFT the lowest one or two that stayed within 2.4 Å of it and left the other atoms on theirs. Any structure in which whole planes of the film had slid was set aside, even if lower, since these values are for the unfaulted film. The guest may be lower between the atoms, on top of the face, or where a neighbour has filled the site, none of which is sought here, and nor is any barrier.", "known_errors": ["Our check against measurements, mostly quoted ones, had only lone atoms in pure metals, with no halogen and only two on a lattice site. It added the interstitials' zero-point energies. For the deepest H's energy against the enthalpy of solution in the bulk, in 14 cases (H), rev-vdW-DF2 was off by a mean 0.11 eV (24% of their mean size), and by 21% in the changes between them, which met our mark. The first figure is 42% in RPBE, 52% in BEEF-vdW and 23% in r²SCAN+rVV10. For the face's state against the deepest, beside the enthalpy of segregation, in 15 cases (C, S, Si and H), rev-vdW-DF2 was off by a mean 0.29 eV (23% of their mean size), and by 56% in the changes between them, which missed our mark. The first figure is 25% in RPBE, 25% in BEEF-vdW and 30% in r²SCAN+rVV10. Those on a lattice site were off by 0.70 eV (50%) and 0.75 eV (79%), against measurements that we had marked beforehand as weak.", "In random samples, the differences between a case's states and tops moved by a mean 0.01 eV (1% of their mean size) and at most 0.10 eV, in 174 cases, with two more k-points each way in rev-vdW-DF2. Lone atoms' formation energies then moved by a mean 0.01 eV (1% of their mean size) and at most 0.14 eV, in 171 cases. The Bader charges' grid wasn't tested.", "Our DFT code, a second code with its own datasets, differed on the energies between states and tops by a mean 0.02 eV (1% of their mean size) and at most 0.14 eV, in 122 cases, and in r²SCAN+rVV10 by a mean 0.02 eV (1% of their mean size) and at most 0.15 eV, in 122 cases. It didn't repeat the formation energies.", "On lattice sites, a larger slab moved those differences in rev-vdW-DF2 by a mean 0.11 eV (13% of their mean size) and at most 0.53 eV, in 18 cases, and the formation energies by a mean 0.09 eV (5% of their mean size) and at most 0.59 eV, in 20 cases.", "Between the atoms, a larger slab moved those differences in rev-vdW-DF2 by a mean 0.08 eV (4% of their mean size) and at most 0.37 eV, in 9 cases, and the formation energies by a mean 0.05 eV (4% of their mean size) and at most 0.20 eV, in 9 cases.", "With three times the starts, on the same potential, 1 of 119 states and 1 of 15 tops were new or over 0.05 eV lower."], "sites": [{"site_under_the_outermost_atoms_Å": 0.0, "the_guest_lies": "in the site", "formation_energy_eV": {"rev-vdW-DF2": -1.78, "RPBE": -1.58, "BEEF-vdW": -1.67, "r²SCAN+rVV10": -1.81, "range": "0.23 eV, 13% of their mean size", "signs": "agree"}, "energy_over_that_at_4.6_Å_eV": {"rev-vdW-DF2": -2.11, "RPBE": -2.07, "BEEF-vdW": -2.02, "r²SCAN+rVV10": -2.31, "range": "0.29 eV, 14% of their mean size", "signs": "agree"}, "in_rev-vdW-DF2": {"move_off_the_site_Å": 0.5, "height_over_the_clean_face's_outermost_atoms_Å": 0.42, "nearest_neighbours_Å": {"Mo": [2.87, 2.91, 2.91, 2.93, 3.17, 3.17, 3.27, 3.27, 3.4]}, "bader_charge_e": 1.19, "largest_move_of_a_film_atom_Å": 0.17, "it_and_its_neighbours_Å": "Sc 0.00 0.00 0.42; Mo 2.15 0.00 -1.49; Mo -0.07 2.25 -1.43; Mo -0.07 -2.25 -1.43; Mo -2.29 0.00 -1.42; Mo -2.23 2.20 -0.06; Mo -2.23 -2.20 -0.06; Mo 2.41 2.18 0.00; Mo 2.41 -2.18 0.00; Mo -0.07 0.00 -2.98"}}, {"site_under_the_outermost_atoms_Å": 1.4, "the_guest_lies": "in the site", "formation_energy_eV": {"rev-vdW-DF2": 0.19, "RPBE": 0.33, "BEEF-vdW": 0.2, "r²SCAN+rVV10": 0.35, "range": "0.16 eV, 60% of their mean size", "signs": "agree"}, "energy_over_that_at_4.6_Å_eV": {"rev-vdW-DF2": -0.13, "RPBE": -0.15, "BEEF-vdW": -0.15, "r²SCAN+rVV10": -0.14, "range": "0.02 eV, 14% of their mean size", "signs": "agree"}, "in_rev-vdW-DF2": {"move_off_the_site_Å": 0.14, "height_over_the_clean_face's_outermost_atoms_Å": -1.3, "nearest_neighbours_Å": {"Mo": [2.76, 2.76, 2.83, 2.83, 2.86, 2.86, 2.93, 2.93, 3.1, 3.1, 3.12, 3.15, 3.27]}, "bader_charge_e": 1.19, "largest_move_of_a_film_atom_Å": 0.58, "it_and_its_neighbours_Å": "Sc 0.00 0.00 -1.30; Mo -0.15 2.42 0.01; Mo -2.42 0.15 0.01; Mo 2.24 0.01 -3.04; Mo -0.01 -2.24 -3.04; Mo -0.02 2.24 -3.07; Mo -2.24 0.02 -3.07; Mo 0.01 -2.58 0.08; Mo 2.58 -0.01 0.08; Mo 2.15 2.23 -1.42; Mo -2.23 -2.15 -1.42; Mo 2.20 -2.20 -1.45; Mo -2.22 2.22 -1.41; Mo -0.01 0.01 -4.57"}}, {"site_under_the_outermost_atoms_Å": 3.0, "the_guest_lies": "in the site", "formation_energy_eV": {"rev-vdW-DF2": -0.25, "RPBE": -0.08, "BEEF-vdW": -0.21, "r²SCAN+rVV10": -0.1, "range": "0.17 eV, 106% of their mean size", "signs": "agree"}, "energy_over_that_at_4.6_Å_eV": {"rev-vdW-DF2": -0.57, "RPBE": -0.56, "BEEF-vdW": -0.56, "r²SCAN+rVV10": -0.6, "range": "0.04 eV, 7% of their mean size", "signs": "agree"}, "in_rev-vdW-DF2": {"move_off_the_site_Å": 0.02, "height_over_the_clean_face's_outermost_atoms_Å": -3.01, "nearest_neighbours_Å": {"Mo": [2.76, 2.78, 2.78, 2.78, 2.78, 2.78, 2.79, 2.79, 3.02, 3.14, 3.14, 3.15, 3.16, 3.16]}, "bader_charge_e": 1.22, "largest_move_of_a_film_atom_Å": 0.07, "it_and_its_neighbours_Å": "Sc 0.00 0.00 -3.01; Mo -2.24 0.00 -1.40; Mo 2.26 0.00 -4.62; Mo -0.02 2.26 -1.39; Mo -0.02 -2.26 -1.39; Mo -0.01 2.27 -4.62; Mo -0.01 -2.27 -4.62; Mo 2.27 0.00 -1.39; Mo -2.27 0.00 -4.62; Mo 0.18 0.00 0.01; Mo 2.21 -2.23 -3.03; Mo 2.21 2.23 -3.03; Mo -0.01 0.00 -6.16; Mo -2.24 -2.23 -3.02; Mo -2.24 2.23 -3.02"}}, {"site_under_the_outermost_atoms_Å": 4.6, "the_guest_lies": "in the site", "formation_energy_eV": {"rev-vdW-DF2": 0.33, "RPBE": 0.49, "BEEF-vdW": 0.35, "r²SCAN+rVV10": 0.5, "range": "0.17 eV, 41% of their mean size", "signs": "agree"}, "in_rev-vdW-DF2": {"move_off_the_site_Å": 0.02, "height_over_the_clean_face's_outermost_atoms_Å": -4.58, "nearest_neighbours_Å": {"Mo": [2.76, 2.77, 2.77, 2.77, 2.78, 2.78, 2.78, 2.78, 3.15, 3.15, 3.15, 3.15, 3.15, 3.15]}, "bader_charge_e": 1.19, "largest_move_of_a_film_atom_Å": 0.06, "it_and_its_neighbours_Å": "Sc 0.00 0.00 -4.58; Mo -2.26 0.00 -3.00; Mo 0.00 -2.27 -3.00; Mo 0.00 2.27 -3.00; Mo 2.28 0.00 -3.00; Mo -2.26 0.00 -6.19; Mo 2.26 0.00 -6.19; Mo 0.00 -2.26 -6.19; Mo 0.00 2.26 -6.19; Mo 2.23 -2.23 -4.59; Mo 2.23 2.23 -4.59; Mo 0.03 0.00 -1.43; Mo -2.23 -2.23 -4.59; Mo -2.23 2.23 -4.59; Mo 0.00 0.00 -7.73"}}], "doubts": ["Some of these results are doubtful; see the notes after them."], "notes_on_the_results": {"doubts": ["The state at 0.0 Å may be a magnet, as its test with spin gave no usable energy."]}, "run_times": ["rev-vdW-DF2 single points on a crystal at several volumes in VASP, 2 runs (1 to 2 atoms): 353 to 442 s each on 16 vCPUs (AMD EPYC).", "RPBE single points on a crystal at several volumes in VASP, 2 runs (1 to 2 atoms): 25 to 56 s each on 16 vCPUs (AMD EPYC).", "BEEF-vdW single points on a crystal at several volumes in VASP, 2 runs (1 to 2 atoms): 420 to 589 s each on 16 vCPUs (AMD EPYC).", "r²SCAN+rVV10 single points on a crystal at several volumes in VASP, 2 runs (1 to 2 atoms): 94 to 231 s each on 16 vCPUs (AMD EPYC).", "a search with the learned potential PET-MAD, 5 runs (56 atoms): 64 to 134 s each on 16 vCPUs (AMD EPYC).", "rev-vdW-DF2 relaxation of a slab in VASP, with the learned potential PET-MAD choosing the steps, 7 runs (56 atoms): 1,300 to 5,006 s each on 16 vCPUs (AMD EPYC, Intel Xeon).", "rev-vdW-DF2 single point on a slab in VASP, with Bader's charges by critic2, 5 runs (56 atoms): 777 to 1,555 s each on 16 vCPUs (AMD EPYC, Intel Xeon).", "RPBE, BEEF-vdW and r²SCAN+rVV10 single points on a slab in VASP, 5 runs (56 atoms): 3,078 to 5,416 s each on 16 vCPUs (AMD EPYC, Intel Xeon).", "rev-vdW-DF2 test for spin in VASP, 5 runs (56 atoms): 3,437 to 12,628 s each on 16 vCPUs (AMD EPYC, Intel Xeon)."]}